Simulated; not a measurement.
{"formula": "Na2Ti2As2O", "space_group": "I4/mmm", "property": "relaxed structure and ground state", "method": {"name": "HSEsol", "program": "dft", "in_general": "The crystal is relaxed with density functional theory in a plane-wave PAW code, using HSEsol, a hybrid of PBEsol with a quarter of exact exchange at short range, with spin. DFT starts from a learned potential's guess (PET-MAD or PET-OMat) where that lies near the starting structure, and from the starting structure too where the guess goes far. A few collinear magnetic orders are tried wherever a moment survives, and the relaxation keeps the starting symmetry unless such an order lowers it. All this is at 0 K, for perfectly ordered crystals, without zero-point energy, spin–orbit coupling, a Hubbard U or long-range dispersion forces. Here r²SCAN relaxes each crystal first and searches its magnetic orders. HSEsol then relaxes it again on a coarser k-mesh, and its energy is corrected to the usual mesh by the change that r²SCAN shows between the two. In HSE06, where we tested it, that leaves an error of about 2 meV per atom in an insulator, and up to 20 in a metal. Where both functionals give a crystal no moments and a gap of over 0.15 eV, and r²SCAN shows that the coarser mesh displaces its structure, that is corrected in the same way.", "caveats": ["HSEsol keeps HSE06's screening length, which HSE06's authors chose partly by its agreement with 13 solids' measured band gaps, and this crystal may have been among them."]}, "caution": "Some of these results are doubtful; see the notes after them.", "structure": {"cell": {"a": 4.022, "c": 15.155}, "sites": [["Na", "4e", 0, 0, 0.182], ["Ti", "4c", 0, 0.5, 0], ["As", "4e", 0, 0, 0.3827], ["O", "2a", 0, 0, 0]], "relaxed_in": "HSEsol", "starting_structure": "a calculated one from the Materials Project", "before_relaxation": {"space_group": "I4/mmm", "cell": {"a": 4.07, "c": 15.477}, "sites": [["Na", "4e", 0, 0, 0.182], ["Ti", "4c", 0, 0.5, 0], ["As", "4e", 0, 0, 0.3825], ["O", "2a", 0, 0, 0]]}}, "values": {"volume_Å3_per_atom": 17.51, "density_g_per_cm3": 4.17, "formation_energy_eV_per_atom": -1.408, "band_gap_eV": 0.41, "least_direct_gap_eV": 0.57, "magnetic_order": "antiferromagnetic", "net_spin_moment_μB_per_formula_unit": 0.0, "largest_atomic_spin_moment_μB": 0.52}, "notes_on_the_results": {"notes": ["Relaxed Na₂Ti₂As₂O: space group I4/mmm, 7 atoms in the primitive cell, 17.51 Å³ per atom, 4.17 g/cm³", "Neighbours: Na has 1 O at 2.76 Å and 5 As (4 at 3.01 and 1 at 3.04 Å) [NaOAs₅ octahedron, angles 71 to 109°]. Ti has 2 O at 2.01 Å (180° apart), 4 As at 2.68 Å and 4 Ti at 2.84 Å [TiO₂As₄ octahedron, angles 83 to 97°]. As has 4 Ti at 2.68 Å and 5 Na (4 at 3.01 and 1 at 3.04 Å). O has 4 Ti at 2.01 Å and 2 Na at 2.76 Å. The shortest Na–Ti distance is 3.41 Å and Na–Na 3.51 Å.", "Formation energy: −1.408 eV per atom, from bcc Na (space group Im-3m), ω-Ti (space group P6/mmm, ferrimagnetic in the lowest state that our search found in HSEsol, unlike the real metal; HSEsol puts this form 27 meV per atom lower than hcp Ti), black As (space group Cmce; HSEsol puts this form 19 meV per atom lower than grey As) and O₂ molecules.", "Magnetism: undecided, since HSEsol can't rank its best parallel and opposed orders. The results here are for the one that is antiferromagnetic, with no net moment. Spins are opposed in half of the Ti–Ti pairs at 2.84 Å and in half at 4.02 Å. The pairs that O bridges at over 140° are Ti–O–Ti at 4.02 Å (180°), all opposed. The moments within atomic spheres, whose radii are about 0.4 of each atom's shortest bond and so grow with it, are Ti ±0.52; As ±0.06 and 0.00 μB. r²SCAN searched the magnetic orders from nine collinear starts, and its best with opposed spins was then relaxed in HSEsol, as were parallel spins. In HSEsol it lies 25 meV per Ti below them, give or take 70 on these k-meshes, which is too little to rank them. The order that can't be ranked against this one has a net moment. Only one of the two has a gap, so they may differ in the state of their orbitals and not just in the coupling of their spins. So that difference isn't given as the energy between orders. In r²SCAN itself, the best order with opposed spins lies 20 meV per Ti below parallel spins. The parallel state has little or no gap there.", "This order shifts atoms by up to 0.04 Å, which is averaged out in the structure above.", "r²SCAN had relaxed the crystal to 17.96 Å³ per atom.", "Band gap (HSEsol): 0.41 eV, indirect. The least direct gap is 0.57 eV. That is in the zone of the magnetic cell, which is 4 times as large as the crystal's primitive cell and folds its bands. On this structure r²SCAN's gap is 0.23 eV, and its least direct gap is 0.36 eV."]}, "run_times": {"this_calculation": ["The learned potential PET-MAD, first guess at the structure, which DFT may not use (7 atoms): 23 s on 4 vCPUs (AMD EPYC).", "r²SCAN single point, 14 runs: from 4 s (7 atoms, 64 k-points, spin-polarised) to 26 s (7 atoms, 800 k-points, spin-polarised) on 4 vCPUs, summing to 2.8 min.", "r²SCAN single point, 12 runs (spin-polarised): from 6 s (14 atoms, 144 k-points, light settings) to 52 s (28 atoms, 100 k-points) on 16 vCPUs, summing to 3.8 min.", "r²SCAN relaxation (7 atoms, 400 k-points, spin-polarised, 5 steps): 20 s on 4 vCPUs (Intel Xeon 6975P-C).", "r²SCAN relaxation, 2 runs (spin-polarised): 18 s (7 atoms, 800 k-points, 4 steps) and 1.7 min (28 atoms, 100 k-points, 5 steps) on 16 vCPUs.", "r²SCAN relaxation (14 atoms, 392 k-points, spin-polarised, 4 steps): 4 s on one H100 GPU.", "HSEsol single point, 4 runs (28 atoms, 18 k-points, spin-polarised): 4.2 to 9.2 min each on 32 vCPUs, summing to 28 min.", "HSEsol single point, 2 runs (7 atoms, 72 k-points, spin-polarised): 50 to 60 s each on 16 vCPUs.", "PBEsol+U single point, 8 runs (spin-polarised): from 6 s (7 atoms, 25 k-points) to 20 s (28 atoms, 9 k-points) on 4 vCPUs, summing to 96 s.", "PBEsol+U search for the lowest filling of the orbitals, 4 runs (spin-polarised, light settings): from 14 s (7 atoms, 25 k-points) to 12 min (28 atoms, 9 k-points) on 4 vCPUs, summing to 22 min.", "HSEsol relaxation, 2 runs (28 atoms, 18 k-points, spin-polarised): 17 min (6 steps) and 18 min (5 steps) on 32 vCPUs.", "HSEsol relaxation (7 atoms, 72 k-points, spin-polarised, 4 steps): 3.3 min on 16 vCPUs (AMD EPYC).", "r²SCAN single point with band energies, 3 runs (28 atoms, 100 k-points, spin-polarised): from 25 s (bands at 45 k-points) to 43 s (bands at 108 k-points) on 16 vCPUs (AMD EPYC), summing to 96 s.", "HSEsol single point with band energies, 3 runs (28 atoms, 18 k-points, spin-polarised): from 7.2 min (bands at 7 k-points) to 29 min (bands at 10 k-points) on 32 vCPUs (Intel Xeon), summing to 49 min.", "Together these used 65 vCPU-hours and 4 s of an H100."]}}